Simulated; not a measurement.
{"formula": "Ta3C2", "space_group": "R-3m", "property": "Bader charges", "method": {"name": "r²SCAN, with Bader's analysis of the density", "program": "our DFT code", "known_error": "In our tests on over 100 crystals, our DFT code's and VASP's mean charges of an element differed by 0.01 e in the median, and by about 0.3 e at most, in perchlorates, where our DFT code's match a calculation with all the electrons."}, "notes": ["Sites are numbered by element in the order of the structure's list, and are given only where an element's atoms differ by 0.05 e or more.", "A Bader charge is not an oxidation state: in a salt it's usually smaller, and in an alloy it also counts how the atoms share the space.", "Our own script averages the atoms' charges, and gives any maximum of the density on a bond between two like atoms of a non-metal or metalloid to those atoms.", "Electrons between the atoms, as in an electride, count as an atom's unless the density has a maximum there.", "The values leave out spin–orbit coupling."], "values": {"mean_charges_e": {"Ta": 1.33, "C": -1.99}, "charges_of_unlike_sites_e": {"Ta1": 1.93, "Ta2": 1.02}, "mean_basin_volumes_Å3": {"Ta": 13.7, "C": 11.2}}, "structure": {"cell": {"a": 3.134, "c": 22.418}, "sites": [["Ta", "3a", 0, 0, 0], ["Ta", "6c", 0, 0, 0.2207], ["C", "6c", 0, 0, 0.3919]], "relaxed_in": "r²SCAN", "starting_structure": "a calculated one from the Alexandria database"}, "ground_state": {"method": "r²SCAN", "program": "our DFT code", "energy_above_hull_meV_per_atom": 3, "magnetic_order": "none"}, "run_times": {"this_property": ["Our DFT code, r²SCAN single point with Bader charges (5 atoms, 1,728 k-points): 13 s on 4 vCPUs (AMD EPYC)."]}}